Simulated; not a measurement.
{"formula": "PmTb2HoN4", "space_group": "P2/m", "property": "effective masses", "method": {"name": "r²SCAN without spin–orbit coupling or phonons, as the bare bands' conductivity masses, averaged over each edge's carriers at 300 K", "program": "Our DFT code and BoltzTraP2 26.3.1"}, "notes": ["A carrier's mass is the harmonic mean over directions.", "The distance to the next band is the least at one k-point, among the states within 0.1 eV of the edge.", "Real 4f levels, which are left out, can lie within the gap, and then take the place of a band edge.", "Coordinates of k are in the reciprocal axes of the conventional cell.", "The remaining notes are on the crystal's structure and ground state.", "Pm, Tb and Ho are calculated as trivalent, with their 4f electrons held in the core, so those moments and levels are left out. Their PAW files are pslibrary's, regenerated with an added f projector that was set by agreement with VASP."], "caution": "Some of these results are doubtful; see the notes after them.", "values": {"electron_mass_mₑ": 0.17, "electron_density_of_states_mass_mₑ": 0.46, "effective_density_of_conduction_states_at_300_K_per_cm3": 7.8e+18, "conduction_bottom_at": "zone-boundary point k = (0.5, 0.5, −0.5)", "distance_to_the_next_conduction_band_eV": 0.01, "hole_mass_mₑ": 0.48, "hole_masses_by_direction_mₑ": {"along b": 0.45, "along [101]": 0.46, "along [10−1]": 0.54}, "hole_density_of_states_mass_mₑ": 0.96, "effective_density_of_valence_states_at_300_K_per_cm3": 2.3e+19, "valence_top_at": "Γ", "distance_to_the_next_valence_band_eV": 0.0}, "structure": {"cell": {"a": 6.067, "b": 3.503, "c": 6.069, "beta": 109.46}, "sites": [["Pm", "1a", 0, 0, 0], ["Tb", "1e", 0.5, 0.5, 0], ["Tb", "1g", 0.5, 0, 0.5], ["Ho", "1f", 0, 0.5, 0.5], ["N", "2m", 0.2505, 0, 0.7454], ["N", "2n", 0.2541, 0.5, 0.2563]], "relaxed_in": "r²SCAN", "starting_structure": "a calculated one from the Alexandria database"}, "ground_state": {"method": "r²SCAN", "program": "our DFT code", "energy_above_hull_meV_per_atom": 18, "magnetic_order_without_4f_moments": "none"}, "notes_on_the_results": {"notes": ["The conduction band comes within 0.02 eV of its bottom at Γ too.", "The gap of these bands, 0.26 eV, is well under HSE06's, 0.74, so a light band's mass is probably too light.", "The remaining notes are on the crystal's structure and ground state.", "In r²SCAN, a gap as narrow as this crystal's is often half the real one, or less."], "on_the_method": {"known_error": "These bands' gap is far from HSE06's, which our tests don't cover, and a light band's mass can then be off by a factor of two or more."}}, "run_times": {"this_property": ["Our DFT code, r²SCAN single point with band energies (8 atoms, 225 k-points, bands at 126 k-points): 20 s on 4 vCPUs (Intel Xeon).", "Our DFT code, r²SCAN single point with band energies, 4 runs (8 atoms, 225 k-points): from 6 s (bands at 284 k-points) to 20 s (bands at 320 k-points) on 16 vCPUs, summing to 50 s.", "BoltzTraP2, band interpolation and Boltzmann transport (8 atoms, 7 bands, 643 irreducible k-points): 12 s on 4 vCPUs (AMD EPYC).", "Together these used 15 vCPU-minutes."]}}